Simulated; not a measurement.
{"formula": "Y2RuPdAl4", "space_group": "Amm2", "property": "optical response and colour of a metal", "method": {"name": "r²SCAN", "program": "dft", "known_error": "In our tests on 21 metals, its reflectance near 633 nm missed the measured one by 4 percentage points in the median, but by 19 to 28 in copper, TiN and AuAl₂, and in an earlier test by 38 in VN."}, "notes": ["The spectrum is that of independent particles, without local fields or spin–orbit coupling. The free electrons' damping isn't calculated, but taken as 0.1 eV. The transitions between bands are smeared by 0.1 eV, and their lifetimes, which would smooth peaks and dips, are left out.", "A reflectance is a flat surface's at normal incidence, and the colour is that of its mirror reflection in daylight. They and ε are means over polarisations. The film is free-standing and has that mean ε, and the sunlight is AM1.5G. The sphere is far smaller than the wavelength, and a value for a range is a mean over photon energy.", "The lowest plasmon is taken as the first energy at which ε₁ rises through zero with an ε₂ under 2, or under 5 if that zero is sharp. The strongest peak of energy loss can lie far higher. Over 8 eV ε₁ often grazes zero, so the plasmon can be many eV wide, and another zero could have counted. Its energy hasn't been tested against measurement."], "values": {"unscreened_plasma_energy_of_free_electrons_eV": 3.65, "least_unscreened_plasma_energy_over_polarisations_eV": 3.17, "polarisation_of_plasmon_and_onset": "along b", "lowest_plasmon_eV": 15.2, "interband_onset_eV": null, "reflectance_percent": {"450 nm": 47, "550 nm": 52, "633 nm": 56, "650 nm": 57}, "permittivity_at_633_nm": {"ε1": -2.8, "ε2": 16}, "interband_ε2": {"0.5 eV": 63, "0.75 eV": 43, "1 eV": 27, "1.25 eV": 24, "1.5 eV": 20, "2 eV": 15, "3 eV": 13, "5 eV": 7.3}, "plasmonic_quality_−ε1/ε2_at_633_nm": 0.17, "colour_CIELAB": {"L*": 77, "a*": 2, "b*": 4, "C*": 5}, "sunlight_absorbed_by_an_opaque_piece_percent": 42, "daylight_through_a_10_nm_film_percent": 29, "width_of_hyperbolic_range_eV": 0.0, "absorption_of_a_small_sphere_in_water_um2_per_um3": {"400 to 700 nm": 19, "700 to 1350 nm": 5.9}, "mean_interband_ε2_from_800_to_2500_nm": 33}, "structure": {"cell": {"a": 7.113, "b": 4.196, "c": 10.198}, "sites": [["Y", "2a", 0, 0, 0], ["Y", "2b", 0.5, 0, 0.1294], ["Ru", "2a", 0, 0, 0.2754], ["Pd", "2b", 0.5, 0, 0.8491], ["Al", "4c", 0.1924, 0, 0.7187], ["Al", "4c", 0.304, 0, 0.4097]], "relaxed_in": "r²SCAN", "starting_structure": "a calculated one from the Open Quantum Materials Database"}, "ground_state": {"method": "r²SCAN", "program": "dft", "energy_above_hull_meV_per_atom": 56, "magnetic_order": "none"}, "notes_on_the_results": {"notes": ["The free electrons' plasma energy is 3.65 eV (3.2 along a, 4.3 along b and 3.3 along c). The plasmon is given for light polarised along b, where the crystal conducts best. That polarisation's ε₁ first rises through zero at 3.31 eV, but with an ε₂ of 8.3 that is too damped to count as a plasmon. The lowest zero that is sharp, or has little loss, is the plasmon at 15.20 eV.", "For light polarised along b, the ε₂ of the transitions between bands is already over 1 at 0.3 eV, the lowest energy that is looked at, so no onset is given. A clear window, in which it stays under 1 just above the plasmon, is looked for only where the plasmon lies under 5 eV.", "At 633 nm, by axis, ε is −3.1 + 16i along a, −8.1 + 12i along b and 2.7 + 20i along c. Depending on the polarisation, it reflects 54% along a, 62% along b and 51% along c, a contrast of 11 points.", "The absorption of a small sphere of it in water has no strong, clear peak between 0.5 and 5 eV, but rises to 60 μm² per μm³ by 5 eV. The sphere's plasmon needs ε₁ near −3.5 and a small ε₂.", "From 3.73 eV to 5.54 eV, ε₁ is negative for one polarisation and positive for another, and that is the widest of several such stretches. But to count as hyperbolic it has to be larger in size than ε₂ in both, and no such range is 0.05 eV wide. Within that stretch it comes nearest at 4.06 eV, where ε is −1.1 + 7.4i along a, 1.1 + 7.0i along b and −0.99 + 6.8i along c."]}, "run_times": {"this_property": ["r²SCAN single point with independent-particle optics (8 atoms, 480 k-points, 240-point k-mesh for the optics, 101 bands, k·p interpolation between the k-points): 1.7 min on 4 vCPUs (AMD EPYC)."]}}